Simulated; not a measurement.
{"formula": "SrMg2Zn2", "space_group": "C2/m", "property": "plasma frequency and Fermi velocity", "method": {"name": "r²SCAN", "program": "The DFT code and BoltzTraP2 26.3.1", "known_error": "In our tests on 28 metals, its plasma frequencies missed the measured ones by 13% in the median and were mostly too high, most of all in the magnets Fe and FeSn, at 1.7 and 2.6 times the measured."}, "notes": ["BoltzTraP2 interpolated the bands from 1326 irreducible k-points. The sums over the Fermi surface are at 300 K, without spin–orbit coupling. The plasma frequency is Drude's, unscreened. All electrons are taken to have one mean free path λ, which isn't calculated. Correlations that make electrons heavier are left out."], "caution": "The crystal's structure or ground state is in some doubt; see the notes after the results.", "values": {"plasma_frequency_eV": 5.1, "rms_fermi_velocity_1e5_m_per_s": 6.43, "resistivity_times_mean_free_path_1e-16_ohm_m2": 13.3, "lowest_plasma_frequency_eV": 4.27, "highest_plasma_frequency_eV": 5.88, "resistivity_times_mean_free_path_along_best_axis_1e-16_ohm_m2": 10.7, "resistivity_times_mean_free_path_along_worst_axis_1e-16_ohm_m2": 17.1}, "structure": {"cell": {"a": 11.294, "b": 4.353, "c": 5.298, "beta": 105.69}, "sites": [["Sr", "2a", 0, 0, 0], ["Mg", "4i", 0.3424, 0, 0.4278], ["Zn", "4i", 0.269, 0, 0.886]], "relaxed_in": "r²SCAN", "starting_structure": "a calculated one from the Alexandria database"}, "ground_state": {"method": "r²SCAN", "program": "dft", "energy_above_hull_meV_per_atom": 28, "magnetic_order": "none"}, "notes_on_the_results": {"notes": ["The plasma frequency is 5.88 eV along b, 5.03 at 10° from the normal to the ab plane and 4.27 at 10° from a, with a root mean square of 5.10. On their own k-mesh, these sums have 0.60 states per eV and atom at the Fermi level.", "The resistivity times λ is 10.7 × 10⁻¹⁶ Ω m² along b, 13.5 at 11° from the normal to the ab plane and 17.1 at 11° from a, with a harmonic mean of 13.3.", "The remaining notes are on the crystal's structure and ground state.", "The crystal lies 28 meV per atom above another structure of this formula, one from OQMD in space group I4/mmm."]}, "run_times": {"this_property": ["r²SCAN single point with band energies (5 atoms, 360 k-points, bands at 184 k-points): 14 s on 4 vCPUs (Intel Xeon).", "r²SCAN single point with band energies, 4 runs (5 atoms, 360 k-points): from 5 s (bands at 472 k-points) to 11 s (bands at 1,326 k-points) on 16 vCPUs, summing to 27 s.", "BoltzTraP2, band interpolation and Boltzmann transport, 3 runs (5 atoms, 4 bands): from 8 s (184 irreducible k-points) to 11 s (1,326 irreducible k-points) on 4 vCPUs (AMD EPYC), summing to 27 s.", "Together these used 9.9 vCPU-minutes."]}}